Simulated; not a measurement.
{"formula": "CuUCl6", "space_group": "Cm", "property": "magnetic ground state among collinear orders", "method": {"name": "r²SCAN+rVV10", "program": "dft", "known_error": "On compounds of Ce, Yb and the actinides in our tests, it told rightly whether a magnet has a net moment or is an antiferromagnet in 29 of 41, and gave moments to 30 of 43 that have no magnetic order. Its competing phases and elements may have used any of our builds. Put on one zero, their energies agreed within 0.13 meV per atom in nine of ten, but about one magnetic run in fifty ended in another state."}, "notes": ["The moments are spins alone, and a site's is that within a sphere whose radius is about 0.4 of its atom's shortest bond.", "A label such as Cl3 counts that element's sites, in the structure's order.", "The values with spin–orbit coupling rest on a further run, with no atom moved and the spins started along c. All the others leave it out. A small change in an actinide's spin doesn't show that the coupling matters little.", "r²SCAN binds monovalent Cu in halides too weakly against divalent Cu and the metal, by 0.3 to 0.5 eV for each Cu atom in our tests against measurement. So it makes the real CuCl, CuBr and CuI unstable, and halides with less Cu too stable.", "A partly filled 5f shell has several states in r²SCAN, and a calculation can end in one that is up to 0.1 eV per atom above the lowest, with another gap and another ranking of the magnetic orders. In our tests against measurement, r²SCAN bound uranium's fluorides and chlorides too strongly, by 0.06 to 0.24 eV per atom, and most at its highest valences.", "The moments on uranium are the spins alone, without the orbital moment, which opposes the spin and is usually as large or larger. The real moments on uranium, and their order, may be quite different, or they may vanish.", "r²SCAN puts the filled 5f levels of uranium too high and the empty ones too low, so the real gap may be much wider than r²SCAN's, as it was by 1.5 to 2 eV in our tests of three dioxides.", "With spin–orbit coupling a gap in r²SCAN+rVV10 is usually too narrow, so it needn't be nearer the real one than the gap without."], "caution": "Some of these results are doubtful; see the notes after them.", "structure": {"cell": {"a": 6.331, "b": 10.976, "c": 6.046, "beta": 92.71}, "sites": [["Cu", "2a", 0, 0, 0], ["U", "2a", 0.3158, 0, 0.6007], ["Cl", "2a", -0.0379, 0, 0.3662], ["Cl", "2a", 0.6426, 0, 0.8651], ["Cl", "4b", -0.0416, 0.3381, 0.3639], ["Cl", "4b", 0.1493, 0.1638, 0.8481]], "relaxed_in": "r²SCAN+rVV10", "starting_structure": "a guess, made by putting other elements into another crystal's structure, and relaxing or resizing it with learned potentials"}, "values": {"magnetic_order": "antiferromagnetic", "kind_of_order_is_decided_in_this_method": false, "net_moment_μB_per_formula_unit": 0.0, "site_moments_μB": {"Cu": [0.04, -0.04], "U": [1.13, -1.13], "Cl3": [0.04, -0.04], "Cl4": [0.03, -0.03]}, "with_spin_orbit": {"sizes_of_spin_moments_μB": {"U": 1.02}}, "without_it_on_the_same_k_points": {"sizes_of_spin_moments_μB": {"U": 1.13}}, "list_of_orders": [{"order": "the ground state's order (spins opposed in all of the U–U pairs at 6.05 Å and none at 6.33 Å)", "energy_meV_per_magnetic_atom": -0.3}, {"order": "spins opposed in all of the U–U pairs at 6.05 Å and 2/3 at 6.33 Å", "energy_meV_per_magnetic_atom": -0.2}, {"order": "spins opposed in none of the U–U pairs at 6.05 Å and 2/3 at 6.33 Å", "energy_meV_per_magnetic_atom": 0.0}, {"order": "parallel spins", "energy_meV_per_magnetic_atom": 0}]}, "ground_state": {"method": "r²SCAN+rVV10", "program": "dft", "energy_above_hull_meV_per_atom": 1}, "notes_on_the_results": {"notes": ["By their coarse meshes of k-points, the list's energies can be several meV off.", "The lowest orders that were compared lie within 1 meV per magnetic atom of each other, so in this method the crystal would order only below about 10 K, if at all, unless other pairs of spins couple more strongly.", "The crystal's relaxation moved far from the starting structure.", "The magnetic order is undecided, since the lowest states are too close to rank with confidence. One of them has a net moment of 1.0 μB per formula unit, and the values are for another. Spins are opposed in all of the U–U pairs at 6.05 Å and in none at 6.33 Å. The spins form alternating (001) layers, 6.0 Å apart. With its spins parallel, the net moment is 1.00 μB per formula unit, which counts the spin outside the spheres too.", "This is the lowest state found from 11 collinear starts. The list's distances and energies, per U, are from rougher runs with fewer k-points, on the structure relaxed from parallel spins. With the full k-points, and relaxed only where that promised a gain, this state lies 0.4 meV per U below parallel spins. Relaxing this order promised next to no gain, so its structure is the one to which the parallel start relaxed. The gap depends on the order: in r²SCAN+rVV10 and on the same k-points, another state, with a net moment of 1.0 μB per formula unit, has a gap that is 0.10 eV narrower. The list leaves out the state without moments, which lies at +667."]}}